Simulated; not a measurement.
{"formula": "Ca2Pd7", "space_group": "R-3m", "property": "plasma frequency and Fermi velocity", "method": {"name": "r²SCAN", "program": "The DFT code and BoltzTraP2 26.3.1", "known_error": "In our tests on 28 metals, its plasma frequencies missed the measured ones by 13% in the median and were mostly too high, most of all in the magnets Fe and FeSn, at 1.7 and 2.6 times the measured."}, "notes": ["BoltzTraP2 interpolated the bands from 4043 irreducible k-points. The sums over the Fermi surface are at 300 K, without spin–orbit coupling. The plasma frequency is Drude's, unscreened. All electrons are taken to have one mean free path λ, which isn't calculated. Correlations that make electrons heavier are left out.", "These are the figures of the magnetic order that is given, and can change much with that order."], "caution": "The crystal's structure or ground state is in some doubt; see the notes after the results.", "values": {"plasma_frequency_eV": 3.27, "rms_fermi_velocity_1e5_m_per_s": 3.24, "resistivity_times_mean_free_path_1e-16_ohm_m2": 17.3, "lowest_plasma_frequency_eV": 3.04, "highest_plasma_frequency_eV": 3.38, "resistivity_times_mean_free_path_along_best_axis_1e-16_ohm_m2": 16.8, "resistivity_times_mean_free_path_along_worst_axis_1e-16_ohm_m2": 18.4, "spin_polarisation_of_current_percent": 5}, "structure": {"cell": {"a": 5.335, "c": 39.796}, "sites": [["Ca", "6c", 0, 0, 0.3522], ["Ca", "6c", 0, 0, 0.4499], ["Pd", "3a", 0, 0, 0], ["Pd", "6c", 0, 0, 0.111], ["Pd", "6c", 0, 0, 0.2227], ["Pd", "9d", 0.5, 0, 0.5], ["Pd", "18h", 0.1654, 0.8346, 0.7215]], "relaxed_in": "r²SCAN", "starting_structure": "a calculated one from the Alexandria database"}, "ground_state": {"method": "r²SCAN", "program": "dft", "energy_above_hull_meV_per_atom": 0, "magnetic_order": "ferromagnetic", "kind_of_order_is_decided_in_this_method": false}, "notes_on_the_results": {"notes": ["The plasma frequency is 3.38 eV in the ab plane and 3.04 along c, with a root mean square of 3.27.", "The resistivity times λ is 16.8 × 10⁻¹⁶ Ω m² in the ab plane and 18.4 along c, with a harmonic mean of 17.3.", "The mean plasma frequency is 2.38 eV for the majority spin and 2.25 eV for the minority spin, which add in squares. In these sums the two spins have 0.34 and 0.37 states per eV and atom, with root-mean-square velocities of 3.41 and 3.07 × 10⁵ m/s. With one relaxation time, the current's spin polarisation is 5%, in favour of the majority spin.", "The remaining notes are on the crystal's structure and ground state.", "The magnetic order is undecided, since the lowest states are too close to rank with confidence. DFT often gives a metal weak moments that the real one lacks, so this one's may not be real."]}, "run_times": {"this_property": ["r²SCAN single point with band energies, 35 runs (18 atoms, 338 k-points, spin-polarised): from 48 s (bands at 80 k-points) to 3.8 min (bands at 269 k-points) on 16 vCPUs, summing to 68 min.", "BoltzTraP2, band interpolation and Boltzmann transport, 5 runs (18 atoms, 26 bands): from 6 s (80 irreducible k-points) to 20 s (1,344 irreducible k-points) on 4 vCPUs (AMD EPYC), summing to 60 s.", "BoltzTraP2, band interpolation and Boltzmann transport (18 atoms, 26 bands, 4,043 irreducible k-points): 93 s on 32 vCPUs (AMD EPYC).", "Together these used 19 vCPU-hours."]}}